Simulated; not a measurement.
{"formula": "BaPd6O12", "space_group": "C2/m", "property": "magnetic moments under pressure", "method": {"name": "r²SCAN, from cells of slightly less and more volume with the shape and atoms relaxed, at 0 K", "program": "dft", "known_error": "In our tests of r²SCAN on three strongly magnetic metals, the net moment's fall with pressure was within 12% of the measured one in two of them, but three times too small in YFe₂, and in 29 crystals whose d ln m/d ln V was 1 or more, another meta-GGA found no magnetic order in half, and typically differed by a factor of two in the rest."}, "notes": ["The remaining notes are on the crystal's structure and ground state.", "Without a U, r²SCAN can turn an insulating oxide or halide with moments into a metal.", "r²SCAN can give a metal moments that are too large, or that the real one lacks, and can choose the wrong order."], "caution": "Some of these results are doubtful; see the notes after them.", "structure": {"cell": {"a": 13.909, "b": 9.345, "c": 9.644, "beta": 131.49}, "sites": [["Ba", "4g", 0, 0.2165, 0], ["Pd", "4i", 0.1622, 0, 0.8166], ["Pd", "4i", 0.3588, 0, 0.5336], ["Pd", "8j", 0.1432, 0.1659, 0.4695], ["Pd", "8j", 0.1626, 0.3341, 0.8177], ["O", "4i", 0.1258, 0, 0.5806], ["O", "4i", 0.1616, 0, 0.345], ["O", "4i", 0.205, 0, 0.0651], ["O", "4i", 0.4534, 0, 0.2536], ["O", "8j", 0.0449, 0.1669, 0.745], ["O", "8j", 0.1314, 0.3334, 0.5855], ["O", "8j", 0.1614, 0.3308, 0.3476], ["O", "8j", 0.2109, 0.3328, 0.0727]], "relaxed_in": "r²SCAN", "starting_structure": "a guess, made by putting other elements into another crystal's structure, and relaxing or resizing it with learned potentials"}, "values": {"log_moment_slope_with_log_volume": 0.41, "hydrostatic_bulk_modulus_GPa": 129}, "ground_state": {"method": "r²SCAN", "program": "dft", "energy_above_hull_meV_per_atom": 3, "magnetic_order": "ferromagnetic", "kind_of_order_is_decided_in_this_method": false}, "notes_on_the_results": {"notes": ["With 2% less and more volume (steps of 0.02 in ln V), and the shape and atoms relaxed, in the same magnetic order, the pressure changes by +2.71 and −2.44 GPa, which is a bulk modulus of 129 GPa. Each 1% of volume changes a by 0.47%, b by 0.17% and c by 0.63%, and the angles too.", "The integral of the spin density's size, which is 0.12 μB per atom, changes by −0.79% when squeezed and by +0.83% when stretched, so d ln m/d ln V is 0.41. The net moment doesn't change.", "Its elastic constants didn't settle whether the structure is mechanically stable, and these results are for it with its symmetry kept.", "The remaining notes are on the crystal's structure and ground state.", "The magnetic order is undecided, since the lowest states are too close to rank with confidence.", "The ground state's Fermi level lies about 0.4 eV above a gap of about 0.4 eV, with 4 electrons between them for every 38 atoms."]}, "run_times": {"this_property": ["r²SCAN relaxation in a fixed cell, 9 runs (38 atoms, 192 k-points, spin-polarised): from 5.5 min to 9.4 min (both of those: 5 steps) on 16 vCPUs (Intel Xeon), summing to 62 min."]}}